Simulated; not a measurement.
{"fragment": "ScI", "formula": "ScI", "covered_by": "Al*, 16 in the cell, or 13.8 a nm²", "face": "Al₃Sc(111)", "about": "Part of a network of reactions for the thermal atomic layer deposition of Al3Sc on itself. The slab was cut from the crystal at rev-vdW-DF2's lattice (a = 4.094 Å), and is 7.3 Å thick, with its lowest 50% of atoms held and Al and Sc outermost. In rev-vdW-DF2 it had the lowest surface energy of 9 endings of 5 low-index faces that aren't polar, each in its smallest cell, at chemical potentials midway between those of the film's equilibria with its two neighbouring solids. In rev-vdW-DF2's tests of this slab with Cl, CO and an adatom, a finer k-mesh than the energies' moved an energy of adsorption by up to 0.03 eV (2.3%), a wider cell (where the site was the same) by 0.04 eV (2.8%), and more held layers by 0.11 eV (7.6%), where the percentages are of those energies' mean size.", "method": "Plane-wave PAW DFT in our DFT code. rev-vdW-DF2 made the structures and vibrations, from starts that learned potentials proposed, and r²SCAN+rVV10, optB88-vdW and RPBE are single points on those structures. optB88-vdW is close kin to rev-vdW-DF2, so their agreement shows little. RPBE has no dispersion, so it binds large fragments too weakly, to the slab and to each other. A star marks what is adsorbed. Energies are electronic, with no zero-point energy unless they say so. PET-MAD ran with D3 dispersion. The slab is Al48Sc16, with its lowest 32 atoms held, in a cell of 1.16 nm² by 27.5 Å, with a dipole correction. Its k-mesh is 2×2 shifted for structures and 3×3 shifted for energies, which are extrapolated from a Gaussian smearing of 0.2 eV. Each energy had a search for lower electronic states. rev-vdW-DF2's also tested for a magnet, and the other methods have spin only where it found one. In a bond or a structure the slab's atoms are marked (s) and the layer's (l), and z is from the slab's highest atom under the layer alone. Atoms count as bonded within 1.22 times the sum of their covalent radii plus 0.1 Å, and hollows of different stacking aren't told apart. Wavenumbers are with the slab held still, so by the reduced mass the stretch of a bond to one of its atoms is too low, by up to about half where that atom is much the lighter. The layer is held still too, so the stretch of a heavy atom's bond to one of its light atoms can be several times too low. The layer serves as the surface. Its atoms stay near their places in the lowest arrangement found in which all touch the slab, and none of the slab's moves by over about 1.8 Å. Each energy is taken against that layer alone. Whatever the equation names is added to the whole layer. Whether such a layer would form, or last at a process's temperature, isn't tested here.", "the_layer_alone_in_rev-vdW-DF2": {"copies_by_their_bonds": {"Al to 2 Al and 1 Sc": 12, "Al to 3 Al": 4}, "contacts_of_bonding_length_between_copies": {"Al–Al": 48}}, "known_errors": ["Against 9 binding energies of H, O and small molecules on Ru, Rh and Ir, derived from measurements, the mean absolute error was 0.33 eV (29% of the mean size) in rev-vdW-DF2, 0.49 (43%) in r²SCAN+rVV10, 0.33 (29%) in optB88-vdW and 0.29 (25%) in RPBE. In rev-vdW-DF2, all of them were too strong. RPBE's error is mostly that of NH₃ and two alkanes, which it binds too weakly or not at all. In rev-vdW-DF2, 7 differences between them of over 0.2 eV (0.61 on average) were 25% off, and 100% had the right sign. So rev-vdW-DF2 missed our pass mark (0.2 eV and 25%, with differences under 50% off and 85% right in sign). Trends between faces are barely tested. No measured case had a halogen, a precursor or a large ligand, or was on Mo or a compound.", "In all 26 whole reactions that were checked against tabulated enthalpies (of metal halides, carbonyls and RuO₄), all four methods put the way from the gaseous precursor to the film too far uphill, by a mean 1.6 to 1.9 eV a molecule (47% to 57% of the mean size). Their spread doesn't show this error, and how it's shared among the steps is unknown.", "That check is of clean faces. Among spectators only two values were checked, water's binding among O on Ru and CO's barrier to burning among O on Rh (with 0.44 of a layer, against the measured 0.5), and the mean absolute error was 0.18 eV (20% of the mean size) in rev-vdW-DF2, 0.33 (37%) in r²SCAN+rVV10, 0.18 (21%) in optB88-vdW and 0.27 (30%) in RPBE. These are too few for a pass.", "A lower arrangement may exist. A fragment that is no step's reactant has seldom had such a start.", "Of 161 random states and tops on covered faces, a search twice as long from another seed found one lower by over 0.1 eV for 29 (18%), by 1.12 eV at most, and only a higher one for 25. It found one for 1 of the 2 that had none.", "In 14 random cases with no spin in the narrower cells, VASP's r²SCAN+rVV10 gave the saddles' heights over their two ends within 0.008 eV of this program's on average (1.0% of their mean size), and 0.04 eV at worst."], "search": "The learned potential PET-MAD relaxed 40 starts, and then 16 changes to the lowest. Another learned potential relaxed the lowest again, with more starts. DFT relaxed 5 of the proposed structures.", "reaction": "Sc(solid) + HI(g) → ScI* + 0.5 H2(g)", "its_energy_eV": {"covered": {"rev-vdW-DF2": -1.91, "r²SCAN+rVV10": -1.94, "optB88-vdW": -2.03, "RPBE": -1.64, "range": "0.39 eV, 21% of their mean size (0.12 eV without RPBE)", "signs": "agree"}, "clean": {"rev-vdW-DF2": -2.33, "r²SCAN+rVV10": -2.54, "optB88-vdW": -2.4, "RPBE": -1.99}}, "rise_from_the_clean_face_eV": {"rev-vdW-DF2": 0.42, "r²SCAN+rVV10": 0.61, "optB88-vdW": 0.37, "RPBE": 0.34, "range": "0.27 eV, 62% of their mean size (0.24 eV without RPBE)", "signs": "agree"}, "in_rev-vdW-DF2": {"bonded": "Sc to 4 Al; I to 1 Al", "bonded_on_the_clean_face": "Sc to 3 Al and 1 Sc; I to 1 Sc", "bonds_to_the_slab_Å": {"Sc1–Al(l)": [2.73, 2.74, 2.9, 3.21], "I2–Al(l)": [3.12]}, "own_bonds_Å": {"Sc1–I2": 2.77}, "bader_charge_e": 0.58, "bader_charges_e": {"Sc1": 1.23, "I2": -0.65}, "work_function_eV": {"the_layer_alone": 4.29, "with_it": 4.1}, "wavenumbers_cm-1": "19 31 59 120 176 252", "structure_Å": "Sc1 0.00 0.00 4.46; I2 1.97 1.14 6.03; Al(l) 2.47 1.40 2.95; Al(l) -0.39 1.61 2.28; Al(l) 1.20 -1.12 2.27; Al(l) -1.81 -1.00 2.42"}, "run_times": ["a search for a fragment's layers with the learned potential PET-MAD (84 atoms): 1,716 s on 16 vCPUs (AMD EPYC).", "anneals by molecular dynamics, and relaxations with a learned potential, and not DFT (80 atoms): 52 s on one shared H100.", "relaxations with a learned potential, and not DFT, 2 runs (80 to 82 atoms): 1 to 6 s each on one shared H100.", "rev-vdW-DF2 relaxation of a slab in our DFT code, 9 runs (80 to 82 atoms): 32 to 474 s each on 16 vCPUs (AMD EPYC, Intel Xeon).", "rev-vdW-DF2 single point on a slab in our DFT code, with a search for lower electronic states, 5 runs (80 to 82 atoms): 17 to 259 s each on 16 vCPUs (AMD EPYC).", "a search for a fragment's poses with the learned potential PET-MAD (82 atoms): 150 s on 16 vCPUs (Intel Xeon).", "r²SCAN+rVV10 single point on a slab in our DFT code, with a search for lower electronic states, 2 runs (80 to 82 atoms): 192 to 316 s each on 16 vCPUs (Intel Xeon).", "optB88-vdW single point on a slab in our DFT code, with a search for lower electronic states, 2 runs (80 to 82 atoms): 52 to 68 s each on 16 vCPUs (Intel Xeon).", "RPBE single point on a slab in our DFT code, with a search for lower electronic states, 2 runs (80 to 82 atoms): 34 to 79 s each on 16 vCPUs (Intel Xeon).", "rev-vdW-DF2 force constants of an adsorbate by finite differences in our DFT code (82 atoms): 111 s on 16 vCPUs (AMD EPYC)."]}